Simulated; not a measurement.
{"formula": "MgSiO3", "space_group": "C2/c", "property": "doping limits", "method": {"name": "r²SCAN supercells of the charged native defects, at one k-point, corrected for their size, and set against HSE06's band edges", "program": "VASP 6.6.1, with our DFT code for the band edges and the permittivity, and pydefect 0.10.1 for the correction", "known_error": "Where two crystals' limits differed by 0.75 eV or more, the one with the lower value had reached the higher measured carrier density in 26 of 26 p-type pairs, mostly against three oxides, and 36 of 47 n-type ones, and in wide gaps the limits can be too hopeful by 0.7 eV or more."}, "notes": ["The limits are from vacancies of Mg, Si and O; interstitial Mg, Si and O; the antisites O on Mg, O on Si, Mg on O, Si on O, Si on Mg and Mg on Si. Net charges are in brackets, with any spin. With its electrons paired, each is taken at its usual charges, or, if it has none, at growing charges of both signs, up to one that is too great for it, and beyond 4 only as far as its ions' full charges lead. Unpaired electrons are tried where one of those states has a level for them. A listed state needn't be the defect's stable one anywhere in the gap, and at a high charge may include carriers that the host traps beside it. The supercell has 80 atoms, and its images lie 10.1 Å apart. There, at one mean-value k-point, away from Γ, VASP relaxed 121 defect structures with PBEsol, and then, with r²SCAN, each defect's best at each charge that it held. A relaxation stops, often at its first step in the second functional, once it is predicted to gain under 4 meV more in the first or 8 meV in the second, and that gain is counted. One that runs out of steps may have up to 50 meV left. The size correction (after Kumagai and Oba) uses a static permittivity of 6.0 to 7.0 by axis.", "A limit is the Fermi level at which the first of these native defects costs nothing, and says nothing of whether a dopant dissolves or is shallow.", "The remaining notes are on the crystal's structure and ground state.", "The gap in r²SCAN is typically 20 to 30% too narrow, by our tests."], "caution": "Some of these results are doubtful; see the notes after them.", "values": {"host_band_gap_eV": 6.58, "p_type_limit_above_valence_band_eV": 0.94, "n_type_limit_below_conduction_band_eV": 0.97, "growth_for_these_limits": "the best for each doping", "are_only_lower_bounds": true}, "structure": {"cell": {"a": 10.064, "b": 8.719, "c": 5.309, "beta": 112.5}, "sites": [["Mg", "4e", 0, 0.0976, 0.25], ["Mg", "4e", 0, 0.7378, 0.25], ["Si", "8f", 0.2081, 0.4097, 0.2039], ["O", "8f", 0.1183, 0.0931, 0.6647], ["O", "8f", 0.1222, 0.2521, 0.1579], ["O", "8f", 0.1513, 0.4709, 0.8827]], "relaxed_in": "r²SCAN", "starting_structure": "a calculated one from the Materials Project"}, "ground_state": {"method": "r²SCAN", "program": "our DFT code", "energy_above_hull_meV_per_atom": 7, "magnetic_order": "none"}, "notes_on_the_results": {"notes": ["Aligned by the mean electrostatic potential, HSE06's valence-band top lies 0.87 eV below r²SCAN's, and its conduction-band bottom 0.24 eV above r²SCAN's, whose gap is 5.47 eV with the supercell's settings. The chemical potentials are bounded by the crystal's competing phases, calculated in our DFT code with r²SCAN at 0 K, and by O₂ at 1000 K and 1 bar, with free energies from CODATA and the NIST-JANAF tables. Any lower form of its own formula is ignored.", "p-type limit: 0.94 eV, counted from the valence-band top into the gap. With the Fermi level there, the O vacancy (2+) costs nothing. This is in the growth that favours p-type doping most, with chemical potentials, counted from the elements at 0 K, of −5.15 eV for Mg, −6.86 eV for Si and −1.10 eV for O, in equilibrium with O₂ gas at 1000 K and 1 bar, solid SiO₂ from the Materials Project and solid Mg₂SiO₄ from the Materials Project.", "In that growth, with the Fermi level at the valence-band top, the formation energies, in the order in which the donors would pin it, are −1.88 eV for the O vacancy (2+), −1.60 eV for Si on Mg (2+), −1.58 eV for interstitial Mg (2+), −2.25 eV for Mg on O (4+), −0.09 eV for interstitial Si (4+), 2.08 eV for Si on O (5+, spin 1/2), 1.65 eV for Mg on O (3+, spin 1/2), 2.26 eV for Si on O (4+), 2.23 eV for interstitial Si (3+, spin 1/2), 3.39 eV for Mg on O (2+), 6.17 eV for Si on O (3+, spin 1/2), 4.85 eV for O on Si (2+, spin 1), 2.92 eV for Si on Mg (+, spin 1/2), 2.99 eV for the O vacancy (+, spin 1/2), 8.56 eV for Si on O (2+), 5.07 eV for O on Mg (+, spin 1/2) and 12.06 eV for Si on O (+, spin 1/2). For Si on O (6+) there is only a rough estimate from PBEsol, by which it would pin the Fermi level later. Around the O vacancy (2+), one Si atom nearby moves 1.0 Å away from the site, and then has 4 O at 1.59 to 1.71 Å.", "n-type limit: 0.97 eV, counted from the conduction-band bottom into the gap. With the Fermi level there, the Mg vacancy (2−) costs nothing. This is in the growth that favours n-type doping most, with chemical potentials, counted from the elements at 0 K, of −1.71 eV for Mg, 0.00 eV for Si and −4.53 eV for O, in equilibrium with elemental Si, solid SiO₂ from the Materials Project and solid Mg₂SiO₄ from the Materials Project.", "In that growth, with the Fermi level at the conduction-band bottom, the formation energies, in the order in which the acceptors would pin it, are −1.95 eV for the Mg vacancy (2−), −1.51 eV for the Si vacancy (4−), −0.59 eV for interstitial O (2−), −0.17 eV for Mg on Si (2−), 0.48 eV for O on Mg (4−), 2.12 eV for O on Mg (3−, spin 1/2), 4.35 eV for O on Si (6−), 3.00 eV for the Si vacancy (3−, spin 1/2), 2.16 eV for Si on O (2−), 5.76 eV for Si on O (4−), 4.41 eV for Si on O (3−, spin 1/2), 7.22 eV for Mg on O (4−), 7.37 eV for O on Si (4−), 6.51 eV for Mg on O (3−, spin 1/2), 4.47 eV for O on Mg (2−), 2.66 eV for the Mg vacancy (−, spin 1/2), 2.88 eV for interstitial O (−, spin 1/2), 8.93 eV for O on Si (3−, spin 1/2), 3.24 eV for Mg on Si (−, spin 1/2), 3.24 eV for Si on O (−, spin 1/2), 7.35 eV for Mg on O (2−), 10.70 eV for O on Si (2−), 6.83 eV for Mg on O (−, spin 1/2), 8.62 eV for O on Mg (−, spin 1/2) and 13.68 eV for O on Si (−, spin 1/2). Where a defect costs more at a greater charge, by these energies it never takes that charge with the Fermi level in the gap. For a lower form of O on Mg (4−), a lower form of O on Si (4−), O on Si (5−), a lower form of Mg on O (4−) and a lower form of Si on O (4−) there is only a rough estimate from PBEsol, by which each would pin the Fermi level later. Around the Mg vacancy (2−), its 6 nearest O (at first 2.04 to 2.30 Å away) move by 0.1 to 0.4 Å outwards.", "HSE06 often falls short in a gap this wide. DD-RSH-CAM, a hybrid whose exact exchange follows the crystal's screening in r²SCAN, puts the band edges 9.1 eV apart, by our DFT code and without spin–orbit coupling. In oxides that is often 0.5 eV or more too wide. With its edges in place of HSE06's, the same defects would give a p-type limit of 2.77 eV and an n-type limit of 1.64 eV. That can't be trusted across so large a difference, but the limits from HSE06 are probably too hopeful.", "O on Mg (2+), O on Si (4+) and O on Si (3+) are left out, since each doesn't hold that charge here, and takes electrons from the valence band or from distant atoms. Whether a defect holds a charge was tested only in PBEsol or r²SCAN, so a state that is left out might be held with the Fermi level between r²SCAN's band edge and HSE06's. One of the runs for O on Si (2+, spin 1) gave no usable energy, so a cheaper form may have been missed. A hole or an electron in a wide orbital that is made of a band's own states is taken to move with that band's edge from r²SCAN to HSE06. The formation energies above include that change, which is 0.87 eV for the Si vacancy (3−, spin 1/2).", "The remaining notes are on the crystal's structure and ground state.", "The crystal lies 7 meV per atom above another structure of this formula, a measured one (COD 1548551) in space group P2_1/c."]}, "run_times": {"this_property": ["Our DFT code, r²SCAN single point (20 atoms, 45 k-points): 10 s on 4 vCPUs (AMD EPYC 7R43).", "Our DFT code, HSE06 single point with band energies (20 atoms, 30 k-points, bands at 1 k-point): 41 s on 16 vCPUs (AMD EPYC).", "Our DFT code, r²SCAN single point with band energies (20 atoms, 100 k-points, bands at 4 k-points): 12 s on 4 vCPUs (AMD EPYC).", "Our DFT code, r²SCAN DFPT Γ-point phonons, permittivity and Born charges with their ground state (20 atoms, 45 k-points, further k-points of its own for the field's response): 2.0 min on 4 vCPUs (Intel Xeon Platinum 8488C).", "pydefect, finite-size charge corrections, 162 runs: 2 to 4 s each on 4 vCPUs, summing to 7.2 min.", "Our DFT code, r²SCAN DFPT permittivity and Born charges with their ground state (20 atoms, 45 k-points, further k-points of its own for the field's response): 19 s on 4 vCPUs (AMD EPYC 9R45).", "Our DFT code, RPA@r²SCAN dielectric matrix at one q-point with its ground state (20 atoms, 3 k-points, 898 empty bands, 150 eV screening cutoff): 15 s on 16 vCPUs (AMD EPYC).", "Our DFT code, DD-RSH-CAM single point (20 atoms, 30 k-points): 56 s on 16 vCPUs (AMD EPYC).", "Our DFT code, DD-RSH-CAM's screened stand-in single point with band energies (20 atoms, 30 k-points, bands at 1 k-point): 64 s on 16 vCPUs (AMD EPYC).", "Its runs, timed or not, include those on the perfect crystal, and any on an element, but not those behind its hull of competing phases."]}}